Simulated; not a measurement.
{"formula": "Mg6Pt2Au", "space_group": "P-3m1", "property": "relaxed structure and formation energy", "method": {"name": "r²SCAN", "program": "our DFT code", "known_error": "On alloys and other crystals with few anions or none in our tests, it missed measured formation enthalpies by 0.05 eV per atom and volumes by 1.5% on average. Its competing phases and elements may have used any of our builds. Put on one zero, their energies agreed within 0.13 meV per atom in nine of ten, but about one magnetic run in fifty ended in another state."}, "notes": ["A learned potential took the relaxation's first steps, and DFT finished it. No distortion of lower symmetry was looked for, except any that an order of spins or orbitals brings, so the crystal may be unstable against one.", "The values with spin–orbit coupling rest on a further run, with no atom moved. All the others leave it out. In our tests on six compounds, our DFT code and VASP differed by 0.01 eV per atom on average in the coupling's effect on the formation energy.", "The hull is built from a list of measured and predicted phases of these elements, in the same method. Most of those were relaxed by a learned potential and then loosely by DFT, which in a few left the potential's cell as it was.", "In our tests the cohesive energies of 22 transition metals missed by 0.4 eV per atom on average, and a compound carries its elements' errors in proportion.", "The states at the Fermi level are averaged over about 0.1 eV.", "A label such as Mg1 counts that element's sites, in the structure's order.", "The formation energy is relative to hcp Mg, fcc Pt and fcc Au.", "Our list of phases has no other structure of this formula, so none was compared."], "values": {"formation_energy_eV_per_atom": -0.597, "energy_above_hull_meV_per_atom": 66, "cohesive_energy_eV_per_atom": 3.38, "band_gap_eV": 0.0, "states_at_fermi_level_per_eV_per_atom": 0.32, "unenhanced_sommerfeld_coefficient_mJ_per_K2_per_mol_of_atoms": 0.76, "density_g_per_cm3": 7.51, "volume_Å3_per_atom": 18.01, "magnetic_order": "none", "formation_energy_with_spin_orbit_eV_per_atom": -0.581, "band_gap_with_spin_orbit_eV": 0.0, "states_at_fermi_level_with_spin_orbit_per_eV_per_atom": 0.32, "dimensions_of_bonding": 3, "is_polar": false, "nearest_neighbours_Å": {"Mg–Au": 2.62, "Mg–Pt": 2.65}, "neighbours": {"Mg1": "1 Au at 2.62 Å, 3 Pt at 2.65 Å and 6 Mg (3 at 2.91 and 3 at 3.19 Å)", "Mg2": "3 Au at 2.77 Å, 7 Mg (1 at 2.99, 3 at 3.13 and 3 at 3.19 Å) and 4 Pt (3 at 3.09 and 1 at 3.28 Å)", "Mg3": "4 Pt (1 at 2.66 and 3 at 2.99 Å) and 7 Mg (3 at 2.91, 3 at 2.93 and 1 at 2.99 Å)", "Pt": "11 Mg (4 at 2.65 to 2.66 and 7 at 2.99 to 3.28 Å)", "Au": "8 Mg (2 at 2.62 and 6 at 2.77 Å) [cube]"}, "shortest_distances_of_other_pairs_Å": {"Pt–Au": 3.6}, "lowest_mixture_of_other_formulas": [{"formula": "Mg2Pt", "space_group": "I4/mcm", "share_of_atoms": 0.667, "formation_energy_eV_per_atom": -0.739, "structure_is_from": "the Materials Project"}, {"formula": "Mg2Au", "space_group": "Pnma", "share_of_atoms": 0.333, "formation_energy_eV_per_atom": -0.512}], "energy_above_that_mixture_meV_per_atom": 66}, "structure": {"cell": {"a": 4.58, "c": 8.922}, "sites": [["Mg", "2c", 0, 0, 0.294], ["Mg", "2d", "1/3", "2/3", 0.0939], ["Mg", "2d", "1/3", "2/3", 0.429], ["Pt", "2d", "1/3", "2/3", 0.7266], ["Au", "1a", 0, 0, 0]], "relaxed_in": "r²SCAN", "before_relaxation": {"source": "a calculated one from the Alexandria database", "space_group": "P-3m1", "cell": {"a": 4.589, "c": 9.218}, "sites": [["Mg", "2c", 0, 0, 0.2908], ["Mg", "2d", "1/3", "2/3", 0.099], ["Mg", "2d", "1/3", "2/3", 0.428], ["Pt", "2d", "1/3", "2/3", 0.7184], ["Au", "1a", 0, 0, 0]]}}, "notes_on_the_results": {"notes": ["No lower state came from starting with parallel spins."]}, "run_times": {"relaxation_and_ground_state": ["The learned potential PET-MAD, first guess at the structure, which DFT may not use (9 atoms): 18 s on 4 vCPUs (AMD EPYC).", "Our DFT code, r²SCAN single point, 5 runs (9 atoms): from 9 s (243 k-points, light settings) to 18 s (726 k-points) on 4 vCPUs (AMD EPYC), summing to 65 s.", "Our DFT code, r²SCAN relaxation (9 atoms, 288 k-points, 6 steps): 10 s on 16 vCPUs (AMD EPYC).", "Our DFT code, r²SCAN single point with band energies (9 atoms, 375 k-points, bands at 178 k-points): 10 s on 16 vCPUs (AMD EPYC).", "Our DFT code, r²SCAN single point with density of states (9 atoms, 196 k-points, 1,568-point k-mesh for the density of states): 7 s on 16 vCPUs (AMD EPYC).", "Our DFT code, r²SCAN+SOC single point with density of states (9 atoms, 196 k-points, 1,568-point k-mesh for the density of states): 16 s on 16 vCPUs (AMD EPYC).", "Together these used 17 vCPU-minutes."]}}